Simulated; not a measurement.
{"formula": "Ba3SrCa", "space_group": "Cmcm", "property": "Bader charges", "method": {"name": "r²SCAN, with Bader's analysis of the density", "program": "our DFT code", "known_error": "In our tests on over 100 crystals, our DFT code's and VASP's mean charges of an element differed by 0.01 e in the median, and by about 0.3 e at most, in perchlorates, where our DFT code's match a calculation with all the electrons."}, "notes": ["Sites are numbered by element in the order of the structure's list, and are given only where an element's atoms differ by 0.05 e or more.", "A Bader charge is not an oxidation state: in a salt it's usually smaller, and in an alloy it also counts how the atoms share the space.", "Our own script averages the atoms' charges, and gives any maximum of the density on a bond between two like atoms of a non-metal or metalloid to those atoms.", "Electrons between the atoms, as in an electride, count as an atom's unless the density has a maximum there."], "caution": "The crystal's structure or ground state is in some doubt; see the notes after the results.", "structure": {"cell": {"a": 6.99, "b": 24.023, "c": 6.998}, "sites": [["Ba", "4c", 0, 0.0506, 0.25], ["Ba", "4c", 0, 0.656, 0.25], ["Ba", "4c", 0, 0.8434, 0.25], ["Sr", "4c", 0, 0.4499, 0.25], ["Ca", "4c", 0, 0.2505, 0.25]], "relaxed_in": "r²SCAN", "starting_structure": "a calculated one from the Alexandria database"}, "values": {"mean_charges_e": {"Ba": 0.39, "Sr": -0.28, "Ca": -0.89}, "charges_of_unlike_sites_e": {"Ba1": 0.1, "Ba2": 0.55, "Ba3": 0.52}, "mean_basin_volumes_Å3": {"Ba": 52.9, "Sr": 64.9, "Ca": 70.2}}, "ground_state": {"method": "r²SCAN", "program": "our DFT code", "energy_above_hull_meV_per_atom": 44, "magnetic_order": "none", "kind_of_order_is_decided_in_this_method": false}, "notes_on_the_results": {"notes": ["The remaining notes are on the crystal's structure and ground state.", "A rougher run with a net moment of 1 μB held in the primitive cell lay 24 meV per atom lower, so a state with moments probably lies lower.", "In the search of magnetic orders, one start lost its moments as it relaxed, and ended about 37 meV per atom below the ground state that is given, in another structure. So the crystal has a lower form."]}, "run_times": {"this_property": ["Our DFT code, r²SCAN single point with Bader charges (10 atoms, 144 k-points): 39 s on 16 vCPUs (AMD EPYC)."]}}